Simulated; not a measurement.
{"formula": "PtIrO4", "space_group": "P2/m", "property": "relaxed structure and formation energy", "method": {"name": "r²SCAN", "program": "Our DFT code, and our DFT code for spin–orbit coupling, in r²SCAN's locally collinear form", "known_error": "On oxides and halides in our tests, it missed measured formation enthalpies by 0.07 eV per atom and volumes by 1% on average. Its competing phases and elements may have used any of our builds. Put on one zero, their energies agreed within 0.13 meV per atom in nine of ten, but about one magnetic run in fifty ended in another state."}, "notes": ["The hull is built from a list of measured and predicted phases of these elements, in the same method. Most of those were relaxed by a learned potential and then loosely by DFT, which in a few left the potential's cell as it was.", "In our tests the cohesive energies of 22 transition metals missed by 0.4 eV per atom on average, and a compound carries its elements' errors in proportion.", "A label such as O1 counts that element's sites, in the structure's order.", "The formation energy is relative to fcc Pt, fcc Ir and O₂ molecules.", "Our list of phases has no other structure of this formula, so none was compared.", "Without a U, r²SCAN can turn an insulating oxide or halide with moments into a metal.", "The magnetic orders were compared without spin–orbit coupling, which is strong on Ir, and can change which is lowest.", "r²SCAN can give a metal moments that are too large, or that the real one lacks, and can choose the wrong order."], "caution": "Some of these results are doubtful; see the notes after them.", "values": {"formation_energy_eV_per_atom": -0.763, "energy_above_hull_meV_per_atom": 24, "cohesive_energy_eV_per_atom": 4.79, "band_gap_eV": 0.0, "states_at_fermi_level_per_eV_per_atom": 0.25, "unenhanced_sommerfeld_coefficient_mJ_per_K2_per_mol_of_atoms": 0.59, "density_g_per_cm3": 11.65, "volume_Å3_per_atom": 10.72, "magnetic_order": "antiferromagnetic", "kind_of_order_is_decided_in_this_method": true, "net_moment_μB_per_formula_unit": 0.0, "formation_energy_with_spin_orbit_eV_per_atom": -0.793, "band_gap_with_spin_orbit_eV": 0.0, "states_at_fermi_level_with_spin_orbit_per_eV_per_atom": 0.17, "dimensions_of_bonding": 3, "is_polar": false, "nearest_neighbours_Å": {"Ir–O": 1.96, "Pt–O": 1.99}, "neighbours": {"Pt": "6 O (2 at 1.99 and 4 at 2.02 Å) [PtO₆ octahedron, angles 77 to 103°]", "Ir": "6 O (2 at 1.96 and 4 at 2.00 Å) [IrO₆ octahedron, angles 75 to 105°]", "O1": "1 Pt at 1.99 Å and 2 Ir at 2.00 Å", "O2": "1 Ir at 1.96 Å and 2 Pt at 2.02 Å"}, "shortest_distances_of_other_pairs_Å": {"Pt–Pt": 3.17, "Ir–Ir": 3.17, "Pt–Ir": 3.56}, "lowest_mixture_of_other_formulas": [{"formula": "IrO2", "space_group": "P4_2/mnm", "share_of_atoms": 0.5, "formation_energy_eV_per_atom": -0.949, "structure_is_from": "the Materials Project"}, {"formula": "PtO2", "space_group": "Pnnm", "share_of_atoms": 0.5, "formation_energy_eV_per_atom": -0.625, "structure_is_from": "the Materials Project"}], "energy_above_that_mixture_meV_per_atom": 24}, "structure": {"cell": {"a": 4.439, "b": 3.166, "c": 4.579, "beta": 90.16}, "sites": [["Pt", "1a", 0, 0, 0], ["Ir", "1h", 0.5, 0.5, 0.5], ["O", "2m", 0.2865, 0, 0.6658], ["O", "2n", 0.2254, 0.5, 0.1645]], "relaxed_in": "r²SCAN", "before_relaxation": {"source": "a calculated one from the Open Quantum Materials Database", "space_group": "P2/m", "cell": {"a": 4.32, "b": 3.141, "c": 4.717, "beta": 90.1}, "sites": [["Pt", "1a", 0, 0, 0], ["Ir", "1h", 0.5, 0.5, 0.5], ["O", "2m", 0.2702, 0, 0.6535], ["O", "2n", 0.2419, 0.5, 0.1566]]}}, "notes_on_the_results": {"notes": ["DFT reaches this structure both by itself and after a learned potential has taken the relaxation's first steps. No distortion of lower symmetry was looked for, except any that an order of spins or orbitals brings, so the crystal may be unstable against one.", "The values with spin–orbit coupling rest on a further run, with no atom moved and the spins started along c. All the others leave it out. In our tests on six compounds, our DFT code and VASP differed by 0.01 eV per atom on average in the coupling's effect on the formation energy. The states vary steeply with energy near the Fermi level, so their average can be far from the density at that level itself.", "The states at the Fermi level are averaged over about 0.1 eV. Its bands overlap so little that this average may be what gives it most of them, so they and the Sommerfeld coefficient are only rough.", "Through its 6 O, Pt shares edges with 2 Pt, and corners with 8 Ir. Through its 6 O, Ir shares edges with 2 Ir, and corners with 8 Pt.", "It has no gap, as the valence and conduction bands overlap, by at least 0.12 eV.", "With spin–orbit coupling it has no gap, as the valence and conduction bands touch. Without it there is none, as they overlap by at least 0.12 eV.", "The spins' common axis was held where it started, and another may be lower in energy.", "With spin–orbit coupling, Ir's spin density can point many ways within each atom, and r²SCAN has no unique form for that. The run with it takes the locally collinear form, which follows the spin's direction at each point. The gap and Ir's spin can depend strongly on that choice, and on the code. The projected form, which is our DFT code's default and takes only the spin along one axis, tends to give narrower gaps, and the multicollinear form wider ones. None is known to be the most accurate. We haven't tested this form's energies or densities of states against another code."]}, "run_times": {"relaxation_and_ground_state": ["The learned potential PET-MAD, first guess at the structure, which DFT may not use (6 atoms): 17 s on 4 vCPUs (AMD EPYC).", "Our DFT code, r²SCAN single point, 8 runs (6 atoms): from 7 s (432 k-points, light settings) to 12 s (480 k-points, spin-polarised, light settings) on 4 vCPUs (AMD EPYC), summing to 83 s.", "Our DFT code, r²SCAN single point, 9 runs (spin-polarised): from 6 s (12 atoms, 216 k-points, light settings) to 24 s (12 atoms, 702 k-points) on 16 vCPUs, summing to 1.8 min.", "Our DFT code, r²SCAN relaxation, 3 runs (spin-polarised): from 11 s (6 atoms, 240 k-points, 6 steps) to 54 s (12 atoms, 702 k-points, 5 steps) on 16 vCPUs, summing to 82 s.", "Our DFT code, r²SCAN single point with band energies, 3 runs (12 atoms, 702 k-points, spin-polarised): from 20 s (bands at 30 k-points) to 33 s (bands at 456 k-points) on 16 vCPUs (AMD EPYC), summing to 78 s.", "Our DFT code, r²SCAN single point with band energies (12 atoms, 189 k-points, bands at 16 k-points, with the density of states on a finer mesh, spin-polarised): 2.2 min on 4 vCPUs (Intel Xeon).", "Our DFT code, r²SCAN+SOC single point with band energies (12 atoms, 189 k-points, bands at 16 k-points, with a search for the band edges over many further k-points, with the density of states on a finer mesh): 18 min on 4 vCPUs (Intel Xeon).", "Together these used 2.6 vCPU-hours."]}}